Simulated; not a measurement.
{"formula": "AgSO3F", "space_group": "P2_1", "property": "point defect", "of": {"defect": "Cl on O's site", "site": ["O", "2a", 0.488, 0.7646, 0.2457]}, "method": {"name": "r²SCAN supercell at one k-point, searched from several starting structures in PBEsol, corrected for its size, and set against HSE06's band edges", "program": "VASP 6.6.1, with our DFT code for the band edges and the permittivity, and pydefect 0.10.1 for the correction", "known_error": "Twenty donors' levels were 0.15 eV from measured ones on average, but the seven deeper than 0.1 eV were 0.4 off and the worst 1.4; formation energies were 0.5 eV off for Schottky and Frenkel pairs, nearly all in halides, and a like calculation of neutral oxygen vacancies was 0.8 eV off."}, "notes": ["Only the nearest neighbours are listed, so longer bonds may be left out.", "The remaining notes are on the crystal's structure and ground state.", "r²SCAN puts Cu's and Ag's filled d levels too high, so such a compound's gap is typically 0.8 to 1.5 eV too narrow, and can close."], "caution": "Some of these results are doubtful; see the notes after them.", "structure": {"cell": {"a": 5.402, "b": 8.205, "c": 7.57, "beta": 94.94}, "sites": [["Ag", "2a", 0.2074, 0, 0.1942], ["Ag", "2a", 0.2076, 0.5253, 0.2227], ["S", "2a", 0.2742, 0.2844, 0.6511], ["S", "2a", 0.3231, 0.7619, 0.8228], ["O", "2a", 0.0593, 0.2676, 0.7523], ["O", "2a", 0.2156, 0.6151, 0.8896], ["O", "2a", 0.2201, 0.9144, 0.8791], ["O", "2a", 0.2632, 0.4164, 0.5261], ["O", "2a", 0.4067, 0.2599, 0.1705], ["O", "2a", 0.488, 0.7646, 0.2457], ["F", "2a", 0.2396, 0.7582, 0.6177], ["F", "2a", 0.2587, 0.1233, 0.5315]], "relaxed_in": "r²SCAN", "starting_structure": "a calculated one from the Materials Project"}, "values": {"stable_charges": null, "transition_levels": null, "formation_energy_with_fermi_level_at_valence_band_top_eV": null, "formation_energy_with_fermi_level_in_mid_gap_eV": null}, "ground_state": {"method": "r²SCAN", "program": "our DFT code", "energy_above_hull_meV_per_atom": 0, "magnetic_order": "none"}, "notes_on_the_results": {"notes": ["Charges from +1 to −1 were calculated, in a supercell of 72 atoms whose images lie 9.7 Å apart. There, at one mean-value k-point, away from Γ, VASP relaxed 13 defect structures with PBEsol, and then, with r²SCAN, the best at each charge that the defect held. A relaxation stops, often at its first step in the second functional, once it is predicted to gain under 4 meV more in the first or 8 meV in the second, and that gain is counted. One that runs out of steps may have up to 50 meV left. The size correction (after Kumagai and Oba) uses a static permittivity of 5.6 to 6.3 by axis. Of three sites it is on the one that is lowest at a charge of +1, by 0.01 and 0.13 eV in PBEsol. Its other charges were started only there, and on another site its levels may differ. Of the six sites that O has, only three were calculated.", "The band edges are HSE06's, by our DFT code, 4.4 eV apart. Aligned by the mean electrostatic potential, HSE06's valence-band top lies 0.96 eV below r²SCAN's, and its conduction-band bottom 0.57 eV above r²SCAN's, whose gap is 2.86 eV with the supercell's settings. Unless it is said below, a deep level stays put while those edges move, so its depth changes by that edge's shift.", "The defect's levels aren't settled, since at a charge of −1 the whole cell rearranged. Started from the same rearrangement, the perfect supercell gains nothing that matters in PBEsol, so the rearrangement is the defect's own, and reaches too far for this cell.", "The study goes on without counting those runs of the defect, so none of the numbers below is settled. As the Fermi level rises through the gap, the defect's charge goes from +1 to 0, then −1. (+1/0) isn't settled: it comes out 1.48 eV above the valence-band top and 2.91 eV below the conduction-band bottom, but would move towards the trapped hole's level by as much as that one is too deep. The crossing (+1/−1) doesn't depend on that, and lies 1.63 eV above the valence-band top. (0/−1) lies 1.79 eV above the valence-band top and 2.61 eV below the conduction-band bottom: its hole traps itself on and around one Cl (one with 2 Ag neighbours). That comes from the closed shell's own orbital, counted from the band edge, which avoids the self-interaction that spreads such a carrier. This level moves with that edge, so HSE06's shift is no part of its depth. In our tests a carrier that spreads this far over its neighbours came out 0.2 to 0.3 eV too deep in a cell of the usual size.", "At a charge of +1, it has 1 S at 1.99 Å and 2 Ag at 2.70 Å, where O had 1 S at 1.45 Å and 2 Ag at 2.47 Å. At a charge of −1, it has 2 Ag at 2.39 to 2.56 Å and 1 S at 2.75 Å, where O had 1 S at 1.45 Å and 2 Ag at 2.47 Å, and lies 0.9 Å off the site, and one F atom has moved 1.3 Å away from the defect's site. At a charge of 0 the defect has the trapped hole. 25% of its orbital is on one Cl, with 25% on one S, 12% on one Ag, 11% on one F and 17% in all on two O nearby. The Cl's 2 bonds to Ag, of 2.39 to 2.56 Å, lengthen by between 0.01 and 0.06 Å. The Cl moves 0.33 Å relative to those neighbours. Of the atoms that hold it, one Cl and one F close from 4.44 to 3.84 Å.", "Formation energy, not settled: 1.63 eV with the Fermi level in mid-gap (0.56 eV at the valence-band top and −0.57 eV at the conduction-band bottom), under the conditions of growth that favour the defect most, with chemical potentials, counted from the elements at 0 K, of −1.20 eV for Cl and −1.73 eV for O, in equilibrium with Cl₂ gas at 1000 K and 1 bar, solid Ag₂S from the Materials Project and solid SOF₂ from the Materials Project. Where the energy is below zero, the defect would form until it had moved the Fermi level.", "At a charge of 0 the defect can capture an electron from the conduction-band bottom, which frees 2.61 eV. Its luminescence isn't settled, since its levels aren't, so these numbers are only for information. The atoms then move, by 7.5 amu^½ Å in mass-weighted distance, and give 1.31 eV to phonons, so the emission peaks at 1.30 eV. Of that relaxation, 0.39 eV is the correction for the cell's size, mostly for the ions' polarisation beyond it. The motion and its forces are only those within the cell. By the forces that set off that motion, the phonons' mean energy is 55 meV, and so the Huang–Rhys factor is 24. That makes the band 0.63 eV wide at half its height in the cold, and 0.71 eV at 300 K. The two states' parabolas cross 0.32 eV up, which is the classical barrier to capture without light. Any error in HSE06's gap passes into these energies.", "At a charge of −1 at least one starting structure didn't settle, or rearranged the whole cell, and is left out.", "These further numbers aren't settled. Another state at a charge of −1 isn't counted, since the whole cell rearranged. If it is counted, then by r²SCAN's own states, at +1, 0 and −1, without the trapped one, (+1/−1) lies 1.54 eV above the valence-band top. The formation energy in mid-gap is then 1.45 eV, under the conditions of growth that favour the defect most."]}, "run_times": {"this_property": ["Our DFT code, r²SCAN single point (24 atoms, 36 k-points): 24 s on 4 vCPUs (Intel Xeon 6975P-C).", "Our DFT code, HSE06 single point with band energies (24 atoms, 36 k-points, bands at 1 k-point): 2.5 min on 16 vCPUs (AMD EPYC).", "Our DFT code, r²SCAN single point with band energies (24 atoms, 60 k-points, bands at 4 k-points): 18 s on 4 vCPUs (AMD EPYC 9R45).", "Our DFT code, r²SCAN DFPT Γ-point phonons, permittivity and Born charges with their ground state (24 atoms, 36 k-points, further k-points of its own for the field's response): 7 s on one H100 GPU.", "pydefect, finite-size charge corrections, 17 runs: 2 to 5 s each on 4 vCPUs, summing to 50 s.", "Its runs, timed or not, include those on the perfect crystal, and any on an element, but not those behind its hull of competing phases."]}}